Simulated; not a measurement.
{"formula": "C4H2CoN2O5S", "space_group": "P2_1", "property": "altermagnetism and spin splitting", "method": {"name": "r²SCAN+rVV10", "program": "dft", "known_error": "Its classing of a given order agreed with a second analysis for all 137 antiferromagnets in our tests, and r²SCAN overstated the largest splitting by 40% in the one metal that we set against photoemission (Yang et al., arXiv:2405.12575)."}, "notes": ["These values belong to the calculated collinear order, which may well not be the real one, and another order would have others.", "The remaining notes are on the crystal's structure and ground state.", "Without a U, the gap in r²SCAN+rVV10 of a compound with moments on an open d shell can be several times too narrow.", "r²SCAN+rVV10 can choose the wrong magnetic order, or give one to a crystal that really has none."], "caution": "Some of these results are doubtful; see the notes after them.", "structure": {"cell": {"a": 6.995, "b": 6.993, "c": 13.214, "beta": 91.13}, "sites": [["Co", "2a", 0.2024, 0, 0.3189], ["Co", "2a", 0.2755, -0.0008, 0.8204], ["C", "2a", 0.1013, 0.3167, 0.1911], ["C", "2a", 0.1909, 0.1767, 0.1205], ["C", "2a", 0.2108, 0.3402, 0.9382], ["C", "2a", 0.2267, 0.1836, 0.0157], ["C", "2a", 0.398, 0.0688, 0.511], ["C", "2a", 0.4153, 0.0627, 0.6177], ["C", "2a", 0.4278, 0.6279, 0.3106], ["C", "2a", 0.4539, 0.5845, 0.5691], ["O", "2a", 0.0084, 0.4528, 0.1539], ["O", "2a", 0.0715, 0.4165, 0.6797], ["O", "2a", 0.1185, 0.2763, 0.284], ["O", "2a", 0.189, 0.5091, 0.9629], ["O", "2a", 0.2313, 0.2832, 0.8471], ["O", "2a", 0.2819, 0.5839, 0.5459], ["O", "2a", 0.2956, 0.7249, 0.3463], ["O", "2a", 0.3525, 0.7231, 0.8245], ["O", "2a", 0.4523, 0.5885, 0.2186], ["O", "2a", 0.4786, 0.0872, 0.34], ["N", "2a", 0.2199, 0.0317, 0.4786], ["N", "2a", 0.2304, 0.006, 0.161], ["N", "2a", 0.2525, 0.0108, 0.661], ["N", "2a", 0.2907, 0.0171, 0.9811], ["H", "2a", 0.1384, 0.3859, 0.7439], ["H", "2a", 0.1572, 0.4915, 0.6355], ["H", "2a", 0.2837, 0.6337, 0.8694], ["H", "2a", 0.3999, 0.6578, 0.7639], ["S", "2a", 0.0856, 0.9827, 0.5742], ["S", "2a", 0.3042, 0.8619, 0.0728]], "relaxed_in": "r²SCAN+rVV10", "starting_structure": "a measured one from the Crystallography Open Database"}, "values": {"is_altermagnet": true, "largest_spin_moment_within_a_sphere_μB": 2.57, "wave_type": "d", "mean_splitting_in_the_top_1_eV_of_filled_states_eV": 0.009, "mean_splitting_in_the_bottom_1_eV_of_empty_states_eV": 0.008, "largest_splitting_in_those_filled_states_eV": 0.057, "is_clearly_below_other_sorts_of_order": false, "best_other_order_less_best_altermagnet_meV_per_magnetic_atom": 0.1}, "ground_state": {"method": "r²SCAN+rVV10", "program": "dft", "energy_above_hull_meV_per_atom": 186, "magnetic_order": "antiferromagnetic"}, "notes_on_the_results": {"notes": ["In the calculated order, spins are parallel out to 5.41 Å, and opposed in all of the Co1–Co1 pairs at 6.61 Å and in all of the Co1–Co2 pairs at 6.62 Å. An element's sites are numbered as they come in the structure. The real crystal's pattern can be another.", "It is an altermagnet, of d-wave type. No translation or inversion takes one spin's atoms to the other's, but a twofold screw rotation does. So the two spins' bands are split, with a sign that changes across two surfaces through Γ. Of the orders that were searched, the best that isn't an altermagnet lies within 0.5 meV per Co of it, which is too close to rank. That compares the best order of each sort on the structure and k-points of the search's rougher runs, and so leaves out what each gains by relaxing. An order that alternates from cell to cell is no altermagnet. For each of the 7 distinct ways to double the cell, the one that is most like this order was also run, with no atom moved from this order's own relaxed structure. The lowest of those, which alternates across the (010) planes, lies within 0.5 meV per Co of it, which is too close to rank. The energy that is given for the best other order counts the lowest of the doubled cells too.", "The splittings leave out spin–orbit coupling, and are between each band and the same band of the other spin at its k-point. A mean splitting is over a mesh of 251 k-points that is skewed to keep off the planes where symmetry allows no splitting. The largest splitting found in the top 1 eV of the filled states is 0.057 eV, between −0.79 and −0.74 eV from the valence top, at a point near k = (0.23, 0.25, 0.39). Bands are paired in order of energy, which understates a splitting where they cross. Here k is in the reciprocal axes of the conventional cell."]}, "run_times": {"this_property": ["r²SCAN+rVV10 single point with band energies (60 atoms, 64 k-points, bands at 125 k-points, spin-polarised): 4.2 min on 16 vCPUs (AMD EPYC).", "r²SCAN+rVV10 single point, 8 runs (spin-polarised): from 1.7 min to 5.1 min (both of those: 120 atoms, 32 k-points) on 16 vCPUs (AMD EPYC), summing to 30 min.", "Together these used 9.2 vCPU-hours."]}}